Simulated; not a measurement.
{"formula": "Hf6Fe16Si7", "space_group": "Fm-3m", "property": "magnetic moments under pressure", "method": {"name": "r²SCAN, from cells of slightly less and more volume with the shape and atoms relaxed, at 0 K", "program": "dft", "known_error": "In our tests of r²SCAN on three strongly magnetic metals, the net moment's fall with pressure was within 12% of the measured one in two of them, but three times too small in YFe₂, and in 29 crystals whose d ln m/d ln V was 1 or more, another meta-GGA found no magnetic order in half, and typically differed by a factor of two in the rest."}, "notes": ["The values leave out spin–orbit coupling.", "The remaining notes are on the crystal's structure and ground state.", "r²SCAN puts the magnetic metals Cr, Fe and Co too low in energy beside many of their compounds, so one that has been made can seem unstable, most of all where that element is among its competing phases.", "r²SCAN can give a metal moments that are too large, or that the real one lacks, and can choose the wrong order."], "caution": "The crystal's structure or ground state is in some doubt; see the notes after the results.", "structure": {"cell": {"a": 11.555}, "sites": [["Hf", "24e", 0.3001, 0, 0], ["Fe", "32f", 0.1202, 0.1202, 0.1202], ["Fe", "32f", 0.3273, 0.3273, 0.3273], ["Si", "4a", 0, 0, 0], ["Si", "24d", 0, 0.25, 0.25]], "relaxed_in": "r²SCAN", "starting_structure": "a calculated one from the Materials Project"}, "values": {"log_moment_slope_with_log_volume": 1.39, "hydrostatic_bulk_modulus_GPa": 157}, "ground_state": {"method": "r²SCAN", "program": "dft", "energy_above_hull_meV_per_atom": 63, "magnetic_order": "antiferromagnetic"}, "notes_on_the_results": {"notes": ["With 2% less and more volume (steps of 0.02 in ln V), and the shape and atoms relaxed, in the same magnetic order, the pressure changes by +3.27 and −3.03 GPa, which is a bulk modulus of 157 GPa.", "The integral of the spin density's size, which is 1.47 μB per atom, changes by −2.88% when squeezed and by +2.68% when stretched, so d ln m/d ln V is 1.39.", "The remaining notes are on the crystal's structure and ground state.", "In its magnetic order, a distortion strains the crystal by up to 0.9% and shifts atoms by up to 0.08 Å, which is averaged out in the structure that is given."]}, "run_times": {"this_property": ["r²SCAN relaxation in a fixed cell, 7 runs (58 atoms, 108 k-points, spin-polarised): from 2.8 min (3 steps) to 5.3 min (5 steps) on 16 vCPUs (AMD EPYC), summing to 29 min."]}}